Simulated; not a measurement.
{"formula": "PaP2S6", "space_group": "P4_2/m", "property": "electric field gradients and quadrupole couplings", "method": {"name": "r²SCAN+rVV10", "program": "dft", "known_error": "In our tests on 74 crystals, none a known magnet or with a U, 83 quadrupole couplings lay typically 10% from the measured ones, but small ones can be far off, and in four salts with nearly degenerate d orbitals Fe's Mössbauer splittings were mostly 1.6 to 3 times too large."}, "notes": ["The gradients are for atoms at rest. Vzz is the tensor's principal value of largest size. A coupling is the size of eQVzz/h, for the isotope's tabulated quadrupole moment Q (Stone, IAEA, INDC(NDS)-0833, 2021). A site's number counts its element's sites in the structure's order.", "Spin–orbit coupling is left out, which can move the gradients at and beside Pa. In our tests it moved some heavy elements' by next to nothing, and Bi's in Bi₂Se₃ by over half.", "The gradients are those of the magnetic state, whose order, uneven filling of the orbitals or slight distortion can give a site a gradient or an asymmetry that the structure's symmetry forbids. Where it makes a site's atoms differ, the largest is given. An NQR line leaves out the hyperfine field of that order, which would split it.", "The remaining notes are on the crystal's structure and ground state.", "Few compounds of Pa have been made, so a missing competing phase is likelier than usual.", "A partly filled 5f shell has several states in r²SCAN, and a calculation can end in one that is up to 0.1 eV per atom above the lowest, with another gap and another ranking of the magnetic orders.", "r²SCAN puts the filled 5f levels of protactinium too high and the empty ones too low, so the real gap may be much wider than r²SCAN's.", "With spin–orbit coupling a gap in r²SCAN+rVV10 is usually too narrow, so it needn't be nearer the real one than the gap without.", "r²SCAN+rVV10 can choose the wrong magnetic order, or give one to a crystal that really has none."], "caution": "The crystal's structure or ground state is in some doubt; see the notes after the results.", "structure": {"cell": {"a": 6.866, "c": 9.795}, "sites": [["Pa", "2e", 0, 0, 0.25], ["P", "4j", 0.0623, 0.3489, 0], ["S", "4j", 0.1788, 0.8267, 0], ["S", "8k", 0.2193, 0.3225, 0.1723]], "relaxed_in": "r²SCAN+rVV10", "starting_structure": "a guess, made by putting other elements into another crystal's structure, and relaxing or resizing it with learned potentials"}, "values": {"sites": {"Pa": {"Vzz_1e21_V_per_m2": null}, "P": {"Vzz_1e21_V_per_m2": 1.4, "asymmetry": 0.04}, "S1": {"Vzz_1e21_V_per_m2": 16.1, "asymmetry": 0.22, "Vzz_axis": "at right angles to c (towards a neighbouring P)", "isotope": "33S", "quadrupole_coupling_size_MHz": 27.0, "highest_NQR_line_MHz": 13.6}, "S2": {"Vzz_1e21_V_per_m2": 17.2, "asymmetry": 0.17, "Vzz_axis": "towards a neighbouring P", "isotope": "33S", "quadrupole_coupling_size_MHz": 28.9, "highest_NQR_line_MHz": 14.5}}}, "ground_state": {"method": "r²SCAN+rVV10", "program": "dft", "energy_above_hull_meV_per_atom": 0, "magnetic_order": "ferromagnetic", "kind_of_order_is_decided_in_this_method": false}, "notes_on_the_results": {"notes": ["In 10²¹ V/m², Vzz comes out as +16.5 (asymmetry 0.00) at Pa. That isn't given as a value, since the f shell may be partly filled, and this calculation can't be relied on for which of its orbitals are filled.", "By Löwdin's projections, S1's p orbital along the axis of Vzz holds 1.20 electrons, and the two across it 1.63 each on average; S2's p orbital along the axis of Vzz holds 1.16 electrons, and the two across it 1.65 each on average. These counts move charge from anions to cations, so they compare only between sites with like neighbours, and to about 0.03 electron. In our tests such counts followed large changes of a gradient, but not always those of about 10%.", "The remaining notes are on the crystal's structure and ground state.", "The ground state's moments on protactinium are the spins alone, without the orbital moments that spin–orbit coupling brings. The real moments on protactinium, and their order, may be quite different, or they may vanish.", "The magnetic order is undecided, since the lowest states are too close to rank with confidence.", "The gap depends on the order: in r²SCAN+rVV10 and on the same k-points, another state, with opposed spins and no net moment, has a gap that is 0.06 eV wider."]}, "run_times": {"this_property": ["r²SCAN+rVV10 single point with electric field gradients (18 atoms, 100 k-points, spin-polarised): 46 s on 16 vCPUs (Intel Xeon).", "r²SCAN+rVV10 single point (18 atoms, 100 k-points, spin-polarised): 57 s on 16 vCPUs (Intel Xeon).", "Together these used 27 vCPU-minutes."]}}